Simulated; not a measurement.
{"formula": "CrMnCoGa", "space_group": "F-43m", "property": "orbital make-up of the electronic states", "method": {"name": "r²SCAN, with Löwdin's projections of the states", "program": "our DFT code", "known_error": "In our tests on 61 crystals, our DFT code and VASP agreed within 0.05 eV on a centre and 1 point on a share nine times in ten, but another choice of orbitals often changes a share by 10 to 60% of itself, and typically moves a centre by 0.1 eV, or by 0.3 for an early metal's d and 0.7 for a metal's p."}, "notes": ["Our DFT code projects the states on free atoms' orbitals, made orthogonal by Löwdin's method, and our own script averages over energy, so counts and shares are approximate.", "A shell's centre is the mean energy of the middle 80% of its filled states, over all its element's atoms, and its marks are the means around their 10% and 90% points. Its count includes its share of the bonds, so a formally empty shell has one too.", "Energies are from the Fermi level, and states are counted down to −12 eV, or −17 for Cr 3d, Ga 4s and Ga 4p. A shell may have gaps between its marks, so its centre is a mean and needn't be a level. Weight in a distant band can pull a mark far out, and the centre too.", "Densities of states are of both spins, and are converged to about 5%, except beside narrow peaks and in dips. Those at the Fermi level are averaged over about 0.1 eV, so beside a steep edge they take in its tail.", "The rest of the states lies in shells that aren't named, such as most elements' outer s, or in no orbital, as between the atoms. Most metals' empty p shells aren't projected on, so their neighbours' counts and shares take in part of that weight.", "The remaining notes are on the crystal's structure and ground state.", "r²SCAN can give a metal moments that are too large, or that the real one lacks, and can choose the wrong order."], "structure": {"cell": {"a": 5.902}, "sites": [["Cr", "4a", 0, 0, 0], ["Mn", "4c", 0.25, 0.25, 0.25], ["Co", "4b", 0.5, 0.5, 0.5], ["Ga", "4d", 0.75, 0.75, 0.75]], "relaxed_in": "r²SCAN", "starting_structure": "a calculated one from the Alexandria database"}, "values": {"filled_shells": {"Cr 3d": {"electrons_per_atom": 5.1, "centre_eV": -2.37, "lower_mark_eV": -4.3, "upper_mark_eV": -0.9}, "Mn 3d": {"electrons_per_atom": 5.6, "centre_eV": -2.61, "lower_mark_eV": -4.2, "upper_mark_eV": -1.0}, "Co 3d": {"electrons_per_atom": 7.9, "centre_eV": -1.85, "lower_mark_eV": -3.6, "upper_mark_eV": -0.7}, "Ga 4s": {"electrons_per_atom": 1.3, "centre_eV": -7.26, "lower_mark_eV": -9.0, "upper_mark_eV": -2.5}, "Ga 4p": {"electrons_per_atom": 2.8, "centre_eV": -3.39, "lower_mark_eV": -5.8, "upper_mark_eV": -0.8}}, "states_at_the_fermi_level_per_eV_per_atom": 0.35, "mean_states_per_eV_per_atom_in_ranges_from_the_fermi_level": {"−1.5 to 0 eV": 1.17, "−0.3 to 0 eV": 0.41, "0 to 0.3 eV": 0.33, "0 to 1.5 eV": 0.43}, "shares_at_the_fermi_level_percent": {"Cr 3d": 30, "Co 3d": 24, "Mn 3d": 18, "Ga 4p": 16, "Ga 4s": 2, "the rest": 10}, "states_at_the_fermi_level_per_eV_per_atom_of_its_element": {"Cr 3d": 0.43, "Mn 3d": 0.25, "Co 3d": 0.34, "Ga 4s": 0.028, "Ga 4p": 0.23}}, "ground_state": {"method": "r²SCAN", "program": "our DFT code", "energy_above_hull_meV_per_atom": 0, "magnetic_order": "ferrimagnetic"}, "notes_on_the_results": {"notes": ["Within 1.5 eV of the Fermi level the density of states, per eV and atom and averaged over about 0.1 eV, is highest (2.02) at −1.40 eV. It stays above half of that from −1.83 to −0.63 eV, which reaches beyond those 1.5 eV. Within 1.5 eV of the Fermi level it is lowest (0.18) at +0.60 eV."]}, "run_times": {"this_property": ["Our DFT code, r²SCAN single point with density of states (4 atoms, 10×10×10 k-mesh, 19×19×19 k-mesh for the density of states, spin-polarised): 46 s on 4 vCPUs (AMD EPYC)."]}}